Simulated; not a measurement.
{"formula": "RbLiHfS3", "space_group": "Cmcm", "property": "point defect", "of": {"defect": "Rb on Li's site"}, "method": {"name": "HSE06 supercell at one k-point, with the atoms held where r²SCAN left them after a search in PBEsol, and corrected for its size", "program": "VASP 6.6.1, with our DFT code for the band gap and the permittivities, and pydefect 0.10.1 for the correction"}, "notes": ["Charges from +4 to −2 were calculated, in a supercell of 60 atoms whose images lie 10.0 Å apart. There, at one mean-value k-point, away from Γ, VASP relaxed 26 defect structures with PBEsol, and then, with r²SCAN, the best at each charge that the defect held. A relaxation stops, often at its first step in the second functional, once it is predicted to gain under 4 meV more in the first or 8 meV in the second, and that gain is counted. One that runs out of steps may have up to 50 meV left. The size correction (after Kumagai and Oba) uses a static permittivity of 7 to 42 by axis.", "An electron that might trap itself beside it wasn't sought. This Rb has no valence electron left to give once the defect's charge is 0, so at +2 and +4 the further holes are on the host's atoms. Only the nearest neighbours are listed, so longer bonds may be left out.", "The remaining notes are on the crystal's structure and ground state.", "The gap in r²SCAN is typically 20 to 30% too narrow, by our tests."], "caution": "Some of these results are doubtful; see the notes after them.", "structure": {"cell": {"a": 3.789, "b": 14.504, "c": 9.967}, "sites": [["Rb", "4c", 0, 0.2624, 0.25], ["Li", "4c", 0, 0.5432, 0.25], ["Hf", "4a", 0, 0, 0], ["S", "4c", 0, 0.9517, 0.25], ["S", "8f", 0, 0.3837, 0.5433]], "relaxed_in": "r²SCAN", "starting_structure": "a calculated one, made by putting other elements into a structure from the Materials Project or the Crystallography Open Database and relaxing it with the learned potential PET-OMat"}, "values": {"host_band_gap_eV": 2.51, "stable_charges": null, "transition_levels": [{"charges": "+4/+2", "above_valence_band_eV": null, "below_conduction_band_eV": null}, {"charges": "+2/0", "above_valence_band_eV": null, "below_conduction_band_eV": null}]}, "ground_state": {"method": "r²SCAN", "program": "our DFT code", "energy_above_hull_meV_per_atom": 6, "magnetic_order": "none"}, "notes_on_the_results": {"notes": ["VASP then ran HSE06 on five of the defect's structures and on the perfect cell, with the atoms held. Those are the states that were stable in r²SCAN or might become so, and the hybrid hasn't tested any other charge. The valence-band top is the perfect cell's highest level, moved by r²SCAN's step from its k-point to the true top, and the gap of 2.5 eV is HSE06's by our DFT code. These values leave out spin–orbit coupling, which narrows the ground state's gap by 0.02 eV.", "As the Fermi level rises through the gap, the defect's charge seems to go from +4 to +2, then 0. (+4/+2) isn't settled: at a charge of +3, its electron might trap itself in so polar a crystal, and no distortion that would trap it was calculated. Whatever that state's energy, the charges +4 and +2 cross 0.42 eV above the valence-band top and 2.09 eV below the conduction-band bottom. The charge of +2 may not be stable at all, since the state at a charge of +3 may lie lower. (+2/0) isn't settled, and came out 1.07 eV above the valence-band top and 1.44 eV below the conduction-band bottom. It takes more than one electron at once (negative U), and there the charge +1 lies 0.52 eV higher. No negative state was found to be stable in the gap.", "Counting from the valence-band top, the study from r²SCAN's energies, in the same gap, has (+4/+2) unsettled at 0.37 eV; (+2/0) at 1.02 eV.", "At a charge of 0, it has 4 S at 2.84 to 3.33 Å and 2 Rb at 3.10 Å, where Li had 4 S at 2.32 Å, and lies 1.5 Å off the site, and 2 S atoms have moved 0.7 Å away from the defect's site. At a charge of +2, it has 5 S at 3.07 to 3.60 Å, 2 Rb at 3.18 to 3.35 Å and 2 Hf at 3.48 to 3.65 Å, where Li had 4 S at 2.32 Å and 2 Hf at 3.19 Å, and lies 1.7 Å off the site, and one S atom has moved 2.0 Å away from the defect's site, and two S have formed a bond of 2.07 Å. At a charge of +4, it has 6 S at 3.23 to 3.73 Å, 2 Rb at 3.32 Å and 2 Hf at 3.60 to 3.63 Å, where Li had 4 S at 2.32 Å and 2 Hf at 3.19 Å, and lies 1.6 Å off the site, and one S atom has moved 2.2 Å away from the defect's site, and two S have formed a bond of 2.06 Å.", "HSE06 often makes so wide a gap too narrow, by a few tenths of an eV or, in the widest, by over 2 eV, so levels may lie further from one edge or both than is given, and one just inside the true gap may be missed.", "Another form of this crystal is 2 meV per atom lower, so this one may be unstable to a distortion that this supercell can't hold."], "on_the_method": {"known_error": "This sort of defect wasn't checked systematically, but donors' levels deeper than 0.1 eV were 0.3 eV from measured ones on average, and anion vacancies' 0.5 eV."}}, "run_times": {"this_property": ["Our DFT code, r²SCAN single point (12 atoms, 48 k-points): 9 s on 4 vCPUs (AMD EPYC).", "Our DFT code, HSE06 single point with band energies (12 atoms, 48 k-points, bands at 3 k-points): 77 s on 16 vCPUs (AMD EPYC).", "Our DFT code, r²SCAN single point with band energies (12 atoms, 80 k-points, bands at 4 k-points): 11 s on 4 vCPUs (AMD EPYC).", "Our DFT code, r²SCAN DFPT Γ-point phonons, permittivity and Born charges with their ground state (12 atoms, 81 k-points, 375-point k-mesh for the density and further k-points of its own for the field's response): 87 s on 16 vCPUs (AMD EPYC).", "pydefect, finite-size charge corrections, 35 runs: 2 to 6 s each on 4 vCPUs, summing to 93 s.", "Its runs, timed or not, include those on the perfect crystal, and the semilocal search for the defect's structures."]}}